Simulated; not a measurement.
{"formula": "Cu2CdSnSe4", "space_group": "I-42m", "property": "relaxed structure and ground state", "method": {"name": "MS2", "program": "VASP 6.6.1", "in_general": "The crystal is relaxed with density functional theory in VASP, a plane-wave PAW code, using MS2, a meta-GGA functional, with spin. DFT starts from a learned potential's guess (PET-MAD or PET-OMat) where that lies near the starting structure, and from the starting structure too where the guess goes far. A few collinear magnetic orders are tried wherever a moment survives, and the relaxation keeps the starting symmetry unless such an order lowers it. All this is at 0 K, for perfectly ordered crystals, without zero-point energy, spin–orbit coupling, a Hubbard U or long-range dispersion forces. VASP gives the energies, forces and stresses, and our own optimiser moves the atoms and the cell, with the stress corrected for the finite cutoff. In our tests, runs on one structure settled in states up to 0.17 eV per atom apart, and volumes were up to 8% too small."}, "structure": {"cell": {"a": 5.827, "c": 11.446}, "sites": [["Cu", "4d", 0, 0.5, 0.25], ["Cd", "2a", 0, 0, 0], ["Sn", "2b", 0, 0, 0.5], ["Se", "8i", 0.2448, 0.2448, 0.3589]], "relaxed_in": "MS2", "starting_structure": "a measured one from the Crystallography Open Database", "before_relaxation": {"space_group": "I-42m", "cell": {"a": 5.834, "c": 11.404}, "sites": [["Cu", "4d", 0, 0.5, 0.25], ["Cd", "2a", 0, 0, 0], ["Sn", "2b", 0, 0, 0.5], ["Se", "8i", 0.2379, 0.2379, 0.3624]]}}, "values": {"volume_Å3_per_atom": 24.29, "density_g_per_cm3": 5.76, "formation_energy_eV_per_atom": -0.31, "band_gap_eV": 0.0, "magnetic_order": "none"}, "measured": ["Measured at an unlisted temperature: a = 5.834 Å and c = 11.404 Å (Olekseyuk et al., Journal of Alloys and Compounds 340, 141, 2002; COD 1531985). The relaxed volume is 0.1% larger. In the measured cell, the relaxed fractional coordinates put every atom within 0.07 Å of its measured place."], "notes_on_the_results": {"notes": ["Relaxed Cu₂CdSnSe₄: space group I-42m, 8 atoms in the primitive cell, 24.29 Å³ per atom, 5.76 g/cm³", "Neighbours: Cu has 4 Se at 2.41 Å [CuSe₄ tetrahedron, angles 106 to 118°]. Cd has 4 Se at 2.65 Å [CdSe₄ tetrahedron, angles 105 to 112°]. Sn has 4 Se at 2.58 Å [SnSe₄ tetrahedron, angles 103 to 113°]. Se has 2 Cu at 2.41 Å, 1 Sn at 2.58 Å and 1 Cd at 2.65 Å.", "Formation energy: −0.310 eV per atom, from fcc Cu (space group Fm-3m), hcp Cd (space group P6_3/mmc), white Sn (space group I4_1/amd; MS2 puts this form 43 meV per atom lower than grey Sn) and trigonal Se (space group P3_121).", "Magnetism: no moments. No lower state came from starting with parallel spins.", "Band gap (MS2): none, or under 0.05 eV, as the valence and conduction bands touch or nearly do. They are at most 0.01 eV apart, and the search goes no further. The density of states at the Fermi level, averaged over about 0.1 eV, is under 0.02 per eV per atom."]}, "run_times": {"this_calculation": ["VASP, MS2 single point, 4 runs (8 atoms): from 3.9 min (32 k-points, spin-polarised, light settings) to 6.9 min (147 k-points, spin-polarised, light settings) on 4 vCPUs, summing to 21 min.", "The learned potential PET-OMat, finite-difference Hessian to precondition DFT's relaxation (8 atoms): 7 s on 4 vCPUs (Intel Xeon).", "VASP, MS2 relaxation (8 atoms, 5×5×5 k-mesh, 3 steps): 5.8 min on 16 vCPUs (AMD EPYC).", "VASP, MS2 single point with band energies (8 atoms, 245 k-points, bands at 278 k-points): 16 min on 16 vCPUs (AMD EPYC).", "Together these used 7.2 vCPU-hours."]}}